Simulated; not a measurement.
{"formula": "VBi", "space_group": "Pmma", "property": "one free layer's structure and bands, and the energy to peel it off the crystal", "method": {"name": "r²SCAN+rVV10", "program": "dft", "known_error": "Layers with moments or a Hubbard U are all but untested against measurement, and in our tests of r²SCAN+rVV10 on others its exfoliation energies lay within the wide scatter of measurements for three crystals and 35% under the one measurement for a fourth, and of gapless layers only graphene has been compared, whose work function it put 0.3 eV too low."}, "notes": ["The layer's values leave out spin–orbit coupling.", "The free layer keeps the order of spins that it has within the crystal, and no other was tried.", "r²SCAN can give a metal moments that the real one lacks, so the layer's may be false, and so may the bands that it has with them.", "The layer was relaxed with about 14 Å of vacuum between its images, keeping its symmetry, and wasn't tested for distortions or unstable vibrations. Its cell is converged to about 0.3% by its stress, with any steps made between relaxations in fixed cells.", "The space group and the ground state are the bulk crystal's, as are the sizes of the errors in the later notes, though their warnings about the method hold for the layer too.", "The remaining notes are on the crystal's structure and ground state.", "r²SCAN+rVV10 can give a metal moments that are too large, or that the real one lacks, and can choose the wrong order."], "caution": "Some of these results are doubtful; see the notes after them.", "values": {"exfoliation_energy_meV_per_Å2": 30.1, "exfoliation_energy_meV_per_atom": 87, "layer_band_gap_eV": 0.0, "layer_states_at_fermi_level_per_eV_per_atom": 0.39, "layer_work_function_eV": 4.19, "layer_magnetic_order": "ferrimagnetic", "layer_net_moment_μB_per_formula_unit": 0.11, "layer_thickness_between_outermost_nuclei_Å": 5.19, "layer_strain_when_freed_percent": {"least": -1.0, "greatest": -0.1}, "layer_spacing_in_the_crystal_Å": 7.9, "shortest_contact_between_layers_Å": 3.82}, "structure": {"free_layer": {"layer_group_in_its_standard_setting": "pmma", "cell": {"a": 4.197, "b": 5.466, "gamma": 90.0}, "columns": ["element", "x", "y", "height_Å", "moment_within_its_sphere_μB"], "atoms": [["V", 0.5, 0.25, -0.682, -1.15], ["V", 0.0, 0.0, 0.0, 1.01], ["V", 0.0, 0.5, 0.0, 1.01], ["V", 0.5, 0.75, 0.682, -1.15], ["Bi", 0.0, 0.25, -2.595, -0.01], ["Bi", 0.5, 0.75, -2.023, 0.0], ["Bi", 0.5, 0.25, 2.023, 0.0], ["Bi", 0.0, 0.75, 2.595, -0.01]], "relaxed_in": "r²SCAN+rVV10"}, "bulk_crystal": {"cell": {"a": 5.473, "b": 4.239, "c": 7.902}, "sites": [["V", "2a", 0, 0, 0], ["V", "2f", 0.25, 0.5, 0.0947], ["Bi", "2e", 0.25, 0, 0.3311], ["Bi", "2f", 0.25, 0.5, 0.7514]], "relaxed_in": "r²SCAN+rVV10", "starting_structure": "a calculated one from the Open Quantum Materials Database"}}, "ground_state": {"method": "r²SCAN+rVV10", "program": "dft", "energy_above_hull_meV_per_atom": 84, "magnetic_order": "ferrimagnetic", "kind_of_order_is_decided_in_this_method": false}, "notes_on_the_results": {"notes": ["The shortest contact between the crystal's layers is Bi–Bi, which may be partly a chemical bond, unlike those in the van der Waals crystals of our tests.", "The remaining notes are on the crystal's structure and ground state.", "Another structure of this formula, one built by analogy with a form of VP, in space group Cmcm, lies 24 meV per atom below the crystal."]}, "run_times": {"this_property": ["r²SCAN+rVV10 single point, 11 runs (8 atoms, spin-polarised): from 16 s (130 k-points, cell with vacuum) to 81 s (1,170 k-points) on 16 vCPUs (AMD EPYC), summing to 8.7 min.", "r²SCAN+rVV10 relaxation in a fixed cell, 4 runs (8 atoms, 130 k-points, spin-polarised, cell with vacuum): from 19 s (3 steps) to 24 s (5 steps) on 16 vCPUs (AMD EPYC), summing to 83 s.", "r²SCAN+rVV10 single point with band energies (8 atoms, 130 k-points, bands at 120 k-points, spin-polarised, cell with vacuum): 31 s on 16 vCPUs (AMD EPYC).", "Together these used 2.8 vCPU-hours."]}}